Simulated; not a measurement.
{"formula": "Ca2TiO4", "space_group": "Pnma", "property": "point defect", "of": {"defect": "Ti on Ca's site", "site": ["Ca", "4a", 0, 0, 0]}, "method": {"name": "HSE06 supercell at one k-point, with the atoms held where r²SCAN left them after a search in PBEsol, and corrected for its size", "program": "VASP 6.6.1, with our DFT code for the band gap and the permittivities, and pydefect 0.10.1 for the correction"}, "notes": ["VASP then ran HSE06 on five of the defect's structures and on the perfect cell, with the atoms held. Those are the states that were stable in r²SCAN or might become so, with any other spin that lay lowest in PBEsol but that neither of the two could hold, and the hybrid hasn't tested any other charge. The valence-band top is the perfect cell's highest level, moved by r²SCAN's step from its k-point to the true top, and the gap of 5.8 eV is HSE06's by our DFT code.", "Where Ti has a partly filled d or f shell, its levels are less sure, since its structures and spins come from semilocal functionals, and a hybrid too can misplace such a shell.", "Each charge's spin was chosen at a k-point that splits degenerate levels, and in PBEsol unless another came close there, so a higher one may be the true one. Only the nearest neighbours are listed, so longer bonds may be left out.", "In such a compound of Ti, HSE06's gap may be too wide as well as too narrow, and the levels' depths err with it.", "The remaining notes are on the crystal's structure and ground state.", "In a wide-gap oxide of Ti, V, Nb, Ta, Mo or W, the gap in r²SCAN is typically 0 to 15% below the measured edge of absorption, by our tests."], "structure": {"cell": {"a": 11.356, "b": 6.754, "c": 5.39}, "sites": [["Ca", "4a", 0, 0, 0], ["Ca", "4c", 0.2223, 0.25, 0.4929], ["Ti", "4c", 0.4038, 0.25, 0.9351], ["O", "4c", 0.0479, 0.25, 0.7152], ["O", "4c", 0.4071, 0.25, 0.2755], ["O", "8d", 0.1633, 0.5397, 0.2802]], "relaxed_in": "r²SCAN", "starting_structure": "a guess, made by putting other elements into another crystal's structure, and relaxing or resizing it with learned potentials"}, "values": {"host_band_gap_eV": 5.83, "stable_charges": [2, 1, 0], "transition_levels": [{"charges": "+2/+1", "above_valence_band_eV": 2.74, "below_conduction_band_eV": 3.09}, {"charges": "+1/0", "above_valence_band_eV": 4.6, "below_conduction_band_eV": 1.23}]}, "ground_state": {"method": "r²SCAN", "program": "our DFT code", "energy_above_hull_meV_per_atom": 0, "magnetic_order": "none"}, "notes_on_the_results": {"notes": ["Charges from +2 to −2 were calculated, in a supercell of 112 atoms whose images lie 12.7 Å apart. There, at one mean-value k-point, away from Γ, VASP relaxed 25 defect structures with PBEsol, and then, with r²SCAN, the best at each charge that the defect held. A relaxation stops, often at its first step in the second functional, once it is predicted to gain under 4 meV more in the first or 8 meV in the second, and that gain is counted. One that runs out of steps may have up to 50 meV left. The size correction (after Kumagai and Oba) uses a static permittivity of 8.2 to 8.6 by axis. Of two sites it is on the one that is lowest at a charge of +2, by 0.31 eV in PBEsol. Its other charges were started only there, and on another site its levels may differ.", "As the Fermi level rises through the gap, the defect's charge goes from +2 to +1, then 0. (+2/+1) lies 2.74 eV above the valence-band top and 3.09 eV below the conduction-band bottom. (+1/0) lies 4.60 eV above the valence-band top and 1.23 eV below the conduction-band bottom. No negative state was found to be stable in the gap (though the crossing (0/−1) lies only 0.34 eV inside the conduction band).", "Counting from the valence-band top, the study from r²SCAN's energies, in the same gap, has (+2/+1) at 3.02 eV; (+1/0) at 4.53 eV; (0/−1) at 5.66 eV.", "At a charge of +2, it has 6 O at 1.99 to 2.04 Å, where Ca had 6 O at 2.33 to 2.41 Å. At a charge of +1, with one unpaired electron and 92% of the atoms' spin on one Ti, it has 6 O at 2.03 to 2.17 Å, where Ca had 6 O at 2.33 to 2.41 Å. At a charge of 0, with two unpaired electrons and 86% of the atoms' spin on one Ti, it has 6 O at 2.17 to 2.25 Å, where Ca had 6 O at 2.33 to 2.41 Å.", "In HSE06 some of the charge is in a band at a charge of −2, so that state is left out."], "on_the_method": {"known_error": "This sort of defect wasn't checked systematically, but donors' levels deeper than 0.1 eV were 0.3 eV from measured ones on average, and anion vacancies' 0.5 eV."}}, "run_times": {"this_property": ["Our DFT code, r²SCAN single point (28 atoms, 24 k-points): 15 s on 4 vCPUs (AMD EPYC).", "Our DFT code, HSE06 single point (28 atoms, 18 k-points): 84 s on 16 vCPUs (AMD EPYC).", "Our DFT code, r²SCAN single point with band energies (28 atoms, 64 k-points, bands at 4 k-points): 12 s on 16 vCPUs (AMD EPYC).", "Our DFT code, r²SCAN DFPT Γ-point phonons, permittivity and Born charges with their ground state (28 atoms, 24 k-points, further k-points of its own for the field's response): 58 s on 16 vCPUs (AMD EPYC).", "pydefect, finite-size charge corrections, 29 runs: 2 to 4 s each on 4 vCPUs, summing to 72 s.", "Its runs, timed or not, include those on the perfect crystal, and the semilocal search for the defect's structures."]}}